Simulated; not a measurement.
{"formula": "RbCu2TeSe", "space_group": "I4mm", "property": "relaxed structure and formation energy", "method": {"name": "r²SCAN", "program": "dft", "known_error": "On compounds other than oxides and halides in our tests, it missed measured formation enthalpies by 0.06 eV per atom and volumes by 1.6% on average. Its competing phases and elements may have used any of our builds. Put on one zero, their energies agreed within 0.13 meV per atom in nine of ten, but about one magnetic run in fifty ended in another state."}, "notes": ["A learned potential took the relaxation's first steps, and DFT finished it. No distortion of lower symmetry was looked for, except any that an order of spins or orbitals brings, so the crystal may be unstable against one.", "The values with spin–orbit coupling rest on a further run, with no atom moved. All the others leave it out.", "The hull is built from a list of measured and predicted phases of these elements, in the same method. Most of those were relaxed by a learned potential and then loosely by DFT, which in a few left the potential's cell as it was.", "In our tests the cohesive energies of 22 transition metals missed by 0.4 eV per atom on average, and a compound carries its elements' errors in proportion.", "The states at the Fermi level are averaged over about 0.1 eV.", "The formation energy is relative to bcc Rb, fcc Cu, trigonal Te and trigonal Se.", "Our list of phases has no other structure of this formula, so none was compared."], "structure": {"cell": {"a": 4.007, "c": 15.351}, "sites": [["Rb", "2a", 0, 0, 0], ["Cu", "4b", 0, 0.5, 0.2236], ["Te", "2a", 0, 0, 0.333], ["Se", "2a", 0, 0, 0.6306]], "relaxed_in": "r²SCAN", "before_relaxation": {"source": "a calculated one from the Open Quantum Materials Database", "space_group": "I4mm", "cell": {"a": 4.02, "c": 15.197}, "sites": [["Rb", "2a", 0, 0, 0], ["Cu", "4b", 0, 0.5, 0.2246], ["Te", "2a", 0, 0, 0.3363], ["Se", "2a", 0, 0, 0.6298]]}}, "values": {"formation_energy_eV_per_atom": -0.586, "energy_above_hull_meV_per_atom": 0, "cohesive_energy_eV_per_atom": 3.25, "band_gap_eV": 0.0, "states_at_fermi_level_per_eV_per_atom": 0.29, "unenhanced_sommerfeld_coefficient_mJ_per_K2_per_mol_of_atoms": 0.67, "density_g_per_cm3": 5.65, "volume_Å3_per_atom": 24.65, "magnetic_order": "none", "formation_energy_with_spin_orbit_eV_per_atom": -0.585, "band_gap_with_spin_orbit_eV": 0.0, "states_at_fermi_level_with_spin_orbit_per_eV_per_atom": 0.29, "dimensions_of_bonding": 3, "is_polar": true, "nearest_neighbours_Å": {"Cu–Se": 2.46, "Cu–Te": 2.61, "Rb–Se": 3.47}, "neighbours": {"Rb": "4 Se at 3.47 Å and 4 Te at 3.82 Å [RbSe₄Te₄ cube]", "Cu": "2 Se at 2.46 Å, 2 Te at 2.61 Å and 4 Cu at 2.83 Å [CuSe₂Te₂ tetrahedron, angles 100 to 112°]", "Te": "4 Cu at 2.61 Å and 4 Rb at 3.82 Å", "Se": "4 Cu at 2.46 Å and 4 Rb at 3.47 Å"}, "shortest_distances_of_other_pairs_Å": {"Rb–Cu": 3.97}, "lowest_mixture_of_other_formulas": [{"formula": "RbCu2Se2", "space_group": "I4/mmm", "share_of_atoms": 0.5, "formation_energy_eV_per_atom": -0.65, "structure_is_by_analogy": true}, {"formula": "RbCu2Te2", "space_group": "I4/mmm", "share_of_atoms": 0.5, "formation_energy_eV_per_atom": -0.509, "structure_is_from": "OQMD"}], "energy_above_that_mixture_meV_per_atom": -7}, "notes_on_the_results": {"notes": ["Through its 2 Te and 2 Se, Cu shares edges with 4 Cu, and corners with 4 Cu (Cu–Se/Te–Cu 100 to 109°). That count leaves out Rb.", "The relaxed crystal is itself among the listed phases, one from OQMD.", "No lower state came from starting with parallel spins. The first, coarse run had moments, which died in the relaxation."]}, "run_times": {"relaxation_and_ground_state": ["The learned potential PET-MAD, first guess at the structure, which DFT may not use (5 atoms): 16 s on 4 vCPUs (Intel Xeon).", "r²SCAN single point, 5 runs (5 atoms): from 11 s (243 k-points, light settings) to 16 s (800 k-points) on 4 vCPUs (Intel Xeon), summing to 67 s.", "r²SCAN relaxation, 3 runs (5 atoms): from 8 s to 18 s (both of those: 400 k-points, spin-polarised, 5 steps) on 16 vCPUs, summing to 37 s.", "r²SCAN single point with band energies (5 atoms, 400 k-points, bands at 172 k-points): 25 s on 4 vCPUs (Intel Xeon).", "r²SCAN single point with density of states (5 atoms, 147 k-points, 1,176-point k-mesh for the density of states): 17 s on 4 vCPUs (Intel Xeon).", "r²SCAN+SOC single point with density of states (5 atoms, 147 k-points, 1,176-point k-mesh for the density of states): 16 s on 16 vCPUs (Intel Xeon).", "Together these used 22 vCPU-minutes."]}}